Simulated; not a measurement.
{"material": "TiNi on BeTe(001)", "family": "metallic compounds on III–V and II–VI semiconductors", "design": {"semiconductor": "BeTe", "face": "(001)", "contact": "TiNi"}, "name": "TiNi on BeTe(001)", "semiconductor": "BeTe", "semiconductor_face": "(001)", "contact": "TiNi", "contact_structure": "relaxed from COD 9010010", "contact_space_group": "P2_1/m", "spin": "none, so any magnetic order is left out", "terminating_element": null, "segregated_element": null, "method": "Periodic cells of alternating semiconductor and contact, each with two interfaces and its own orientation of the contact, which takes the strain. The learned potential PET-MAD chose each cell's endings and arrangement. Our DFT code then relaxed all but the semiconductor's middle in r²SCAN (PAW, 480 eV). A barrier joins r²SCAN's Fermi level to the bulk's HSE06 band edges through the electrostatic potential in that middle, with spin–orbit coupling in the valence edge. It and the interface energy are means of the cell's two interfaces. The interface energy is against the bulk semiconductor and the strained contact, whose strain energy is the learned potential's, at the chemical potentials given, which are in the middle of any range that is left free, and against the pure element for any added atoms. That with no reservoir has each cell at the potentials that favour it least, of those that the two crystals allow. A relaxation has settled once its forces are under 0.12 eV/Å and the next step promises under 0.03 eV, or once they are under 0.35 eV/Å and two steps have gained under 0.03 eV.", "check_against_measurements": {"summary": "This method failed its comparison with measurements on such contacts. Against 47 published barriers of cleanly laid contacts on III–V crystals, nearly all pure metals and two on an antimony-covered face, it was 0.30 eV off (root mean square), and 0.19 eV too low on average. The difference between two contacts on one crystal was 0.22 eV off, which is worse than the 0.17 eV of predicting none, though the difference between two semiconductors under one metal did beat that. These compounds, the ordered alloys and interface energies are unchecked. So these values are this method's, and aren't known to be a real contact's.", "properties": {}}, "notes": ["every interface is clean and at 0 K; the search lets the outer 3 to 4 Å of each crystal mix, which for a reactive metal can take up most or all of the contact, as that may be only 11 Å thick", "the search is short and can miss the lowest arrangement, and the barriers have no image lowering or band bending", "the k-mesh is shifted to leave out the zone's centre, so states at a band's very edge aren't sampled; a negative barrier means that the Fermi level lies in the band, and its size is rough", "VASP supplied the band edges' small steps from the k-mesh to the true extrema, and the spin–orbit shift", "the comparison with measurements above has no II–VI crystal; in a separate one, electron barriers on ZnS, ZnTe and CdTe were nearly 0.4 eV too low"], "caution": "Some of these results are doubtful; see the notes after them.", "electron_barrier_eV": 1.47, "hole_barrier_eV": 0.94, "hse06_band_gap_eV": 2.41, "interface_energy_J_per_m2": 0.61, "interface_energy_with_no_reservoir_J_per_m2": 0.86, "values_are": "means over the cells", "cells_without_a_result": 0, "barrier_standard_error_eV": 0.26, "barrier_standard_error_is": "from these cells' scatter", "chemical_potentials_against_the_elements_eV": {"Be": -0.47, "Te": -0.47, "Ti": -0.41, "Ni": -0.41}, "cells": [{"contact_face": "(001)", "contact_strains_percent": [3.3, 0.7], "area_angstrom2": 96.1, "formula": "Be48Ni48Te54Ti47", "electron_barrier_eV": 1.74, "hole_barrier_eV": 0.67, "interface_energy_J_per_m2": 0.53, "k_mesh": [4, 2, 1], "largest_force_eV_per_angstrom": 0.082, "relaxation_settled": true, "thickest_mixed_layer_angstrom": 0.7, "contact_atoms": 95, "contact_atoms_over_3.6_angstrom_from_the_semiconductors": 60, "structure_from_the_learned_potential": {"lattice_angstrom": [[8.005, 0.0, 0.0], [0.0, 12.007, 0.0], [2.375, 2.115, 38.301]], "species": ["Ti", "Ti", "Ti", "Ti", "Ti", "Ti", "Ti", "Ti", "Ni", "Ni", "Ni", "Ni", "Ni", "Ni", "Ni", "Ni", "Be", "Ni", "Ni", "Ni", "Ni", "Ni", "Ni", "Ni", "Ni", "Ti", "Ti", "Ti", "Ti", "Ti", "Ti", "Ti", "Te", "Te", "Te", "Te", "Te", "Te", "Be", "Be", "Be", "Be", "Be", "Te", "Te", "Te", "Te", "Te", "Te", "Be", "Be", "Be", "Be", "Be", "Be", "Te", "Te", "Te", "Te", "Te", "Te", "Be", "Be", "Be", "Be", "Be", "Be", "Te", "Te", "Te", "Te", "Te", "Te", "Be", "Be", "Be", "Be", "Be", "Be", "Te", "Te", "Te", "Te", "Te", "Te", "Be", "Be", "Be", "Be", "Be", "Be", "Te", "Te", "Te", "Te", "Te", "Te", "Be", "Be", "Be", "Be", "Be", "Be", "Te", "Te", "Te", "Te", "Te", "Te", "Be", "Be", "Be", "Be", "Be", "Be", "Te", "Te", "Te", "Te", "Te", "Te", "Be", "Be", "Be", "Be", "Be", "Te", "Te", "Te", "Te", "Te", "Te", "Be", "Ti", "Ti", "Ti", "Ti", "Ti", "Ti", "Ti", "Ti", "Ni", "Ni", "Ni", "Ni", "Ni", "Ni", "Ni", "Ni", "Ni", "Ni", "Ni", "Ni", "Ni", "Ni", "Ni", "Ni", "Ti", "Ti", "Ti", "Ti", "Ti", "Ti", "Ti", "Ti", "Ti", "Ti", "Ti", "Ti", "Ti", "Ti", "Ti", "Ti", "Ni", "Ni", "Ni", "Ni", "Ni", "Ni", "Ni", "Ni", "Ni", "Ni", "Ni", "Ni", "Ni", "Ni", "Ni", "Ni", "Ti", "Ti", "Ti", "Ti", "Ti", "Ti", "Ti", "Ti"], "cartesian_positions_angstrom": [[7.799, 5.419, -15.894], [3.804, 2.389, -15.837], [7.739, 11.358, -15.777], [7.662, 2.391, -15.808], [3.642, 5.382, -15.829], [3.737, 8.373, -15.763], [7.617, 8.4, -15.752], [3.632, 11.376, -15.697], [1.71, 3.726, -15.354], [1.681, 7.074, -15.323], [5.691, 0.78, -15.234], [5.758, 4.06, -15.262], [1.708, 0.945, -15.182], [5.67, 6.82, -15.202], [5.645, 9.923, -15.132], [1.666, 9.807, -15.121], [1.778, 5.392, -13.955], [7.69, 0.688, -13.777], [3.701, 3.878, -13.791], [7.687, 6.837, -13.781], [3.703, 1.075, -13.732], [3.615, 6.805, -13.742], [7.8, 4.225, -13.749], [7.632, 9.95, -13.684], [3.62, 9.703, -13.671], [5.922, 2.435, -13.359], [1.555, 2.521, -13.268], [1.736, 11.379, -13.198], [5.578, 11.436, -13.211], [5.654, 8.355, -13.186], [1.586, 8.205, -13.173], [5.654, 5.387, -13.183], [3.836, 2.328, -11.53], [0.053, 5.755, -11.503], [7.806, 1.57, -11.366], [3.973, 6.387, -11.248], [4.071, 10.156, -11.203], [0.124, 9.779, -11.206], [5.859, 1.982, -9.954], [6.06, 6.01, -9.963], [6.111, 9.982, -9.784], [2.011, 6.0, -9.757], [2.088, 10.073, -9.662], [5.986, 3.997, -8.567], [1.986, 3.953, -8.59], [2.008, 0.115, -8.528], [5.966, 0.011, -8.474], [6.066, 7.96, -8.454], [2.013, 8.007, -8.418], [0.049, 4.017, -7.135], [3.929, 4.008, -7.134], [0.056, 0.028, -7.1], [3.924, 11.992, -7.069], [4.032, 7.973, -7.026], [0.025, 8.014, -6.99], [4.001, 2.008, -5.678], [4.011, 5.974, -5.659], [4.009, 9.991, -5.655], [-0.0, 2.024, -5.679], [-0.002, 5.988, -5.657], [-0.005, 10.038, -5.654], [6.004, 10.006, -4.245], [6.004, 2.001, -4.245], [6.004, 6.004, -4.245], [2.001, 10.006, -4.245], [2.001, 2.001, -4.245], [2.001, 6.004, -4.245], [6.004, 12.007, -2.83], [6.004, 4.002, -2.83], [6.004, 8.005, -2.83], [2.001, 12.007, -2.83], [2.001, 4.002, -2.83], [2.001, 8.005, -2.83], [0.0, 8.005, -1.415], [0.0, 0.0, -1.415], [0.0, 4.002, -1.415], [4.002, 8.005, -1.415], [4.002, 0.0, -1.415], [4.002, 4.002, -1.415], [0.0, 10.006, 0.0], [0.0, 2.001, 0.0], [0.0, 6.004, 0.0], [4.002, 10.006, 0.0], [4.002, 2.001, 0.0], [4.002, 6.004, 0.0], [2.001, 6.004, 1.415], [2.001, 10.006, 1.415], [2.001, 2.001, 1.415], [6.004, 6.004, 1.415], [6.004, 10.006, 1.415], [6.004, 2.001, 1.415], [2.001, 8.005, 2.83], [2.001, 12.007, 2.83], [2.001, 4.002, 2.83], [6.004, 8.005, 2.83], [6.004, 12.007, 2.83], [6.004, 4.002, 2.83], [4.002, 4.002, 4.245], [4.002, 8.005, 4.245], [4.002, 0.0, 4.245], [8.005, 4.002, 4.245], [8.005, 8.005, 4.245], [8.005, 0.0, 4.245], [4.001, 6.004, 5.662], [4.001, 10.014, 5.676], [4.001, 1.991, 5.675], [-0.002, 6.002, 5.638], [-0.001, 10.015, 5.665], [8.002, 1.988, 5.662], [1.98, 6.001, 7.041], [6.018, 6.004, 7.041], [1.985, 1.894, 7.09], [1.988, 10.11, 7.093], [6.013, 10.11, 7.096], [6.013, 1.895, 7.093], [1.963, 3.989, 8.444], [6.019, 3.993, 8.442], [1.967, 8.01, 8.444], [6.028, 8.01, 8.449], [2.112, 12.006, 8.611], [5.911, 12.005, 8.618], [0.012, 0.014, 9.681], [3.993, 7.916, 9.733], [3.988, 4.05, 9.74], [7.989, 3.978, 9.873], [8.0, 8.062, 9.886], [3.932, 5.974, 11.282], [7.944, 6.015, 11.296], [0.035, 2.043, 11.388], [0.051, 9.999, 11.411], [4.049, 2.318, 11.431], [4.036, 9.628, 11.427], [4.064, 11.98, 11.952], [2.019, 7.456, 13.244], [6.052, 4.458, 13.245], [2.088, 1.416, 13.339], [5.984, 10.522, 13.349], [6.044, 1.421, 13.384], [2.12, 4.455, 13.322], [6.14, 7.461, 13.326], [2.146, 10.517, 13.39], [0.08, 2.995, 13.832], [0.074, 9.048, 13.837], [0.103, 5.844, 13.817], [4.106, 6.025, 13.818], [4.081, 8.824, 13.863], [4.079, 2.989, 13.895], [0.066, 11.944, 13.998], [4.067, 0.018, 14.061], [2.087, 6.025, 15.253], [6.102, 5.891, 15.254], [6.088, 3.056, 15.317], [2.072, 8.87, 15.303], [2.073, 2.909, 15.326], [6.085, 9.014, 15.314], [6.068, 11.888, 15.476], [2.074, 0.049, 15.477], [0.047, 7.458, 15.832], [0.125, 4.45, 15.866], [4.048, 4.479, 15.882], [0.02, 1.468, 15.936], [4.124, 7.444, 15.882], [0.125, 10.456, 15.954], [4.024, 10.429, 15.966], [4.129, 1.502, 16.014], [6.096, 2.967, 17.907], [2.065, 2.95, 17.9], [6.092, 5.956, 17.843], [2.08, 5.962, 17.846], [6.088, 8.982, 17.882], [2.068, 8.97, 17.883], [6.079, 11.973, 17.982], [2.066, 11.98, 17.98], [4.077, 4.427, 18.413], [0.092, 4.463, 18.412], [4.091, 7.474, 18.39], [0.074, 7.474, 18.39], [4.067, 10.49, 18.478], [0.078, 10.471, 18.478], [4.086, 1.479, 18.509], [0.061, 1.463, 18.486], [6.072, 1.482, 20.052], [2.074, 1.479, 20.015], [6.095, 4.485, 19.943], [2.076, 4.458, 19.966], [6.081, 7.449, 19.936], [2.085, 7.468, 19.911], [6.081, 10.457, 20.002], [2.061, 10.465, 20.021], [4.086, 2.99, 20.559], [0.071, 2.97, 20.521], [4.079, 5.954, 20.442], [0.095, 5.982, 20.472], [4.083, 8.977, 20.47], [0.065, 8.953, 20.517], [4.075, 11.965, 20.591], [0.052, 11.985, 20.572]]}, "structure_relaxed_in_r2scan": {"lattice_angstrom": [[8.005, 0.0, 0.0], [0.0, 12.007, 0.0], [2.351, 2.542, 38.268]], "species": ["Ti", "Ti", "Ti", "Ti", "Ti", "Ti", "Ti", "Ti", "Ni", "Ni", "Ni", "Ni", "Ni", "Ni", "Ni", "Ni", "Be", "Ni", "Ni", "Ni", "Ni", "Ni", "Ni", "Ni", "Ni", "Ti", "Ti", "Ti", "Ti", "Ti", "Ti", "Ti", "Te", "Te", "Te", "Te", "Te", "Te", "Be", "Be", "Be", "Be", "Be", "Te", "Te", "Te", "Te", "Te", "Te", "Be", "Be", "Be", "Be", "Be", "Be", "Te", "Te", "Te", "Te", "Te", "Te", "Be", "Be", "Be", "Be", "Be", "Be", "Te", "Te", "Te", "Te", "Te", "Te", "Be", "Be", "Be", "Be", "Be", "Be", "Te", "Te", "Te", "Te", "Te", "Te", "Be", "Be", "Be", "Be", "Be", "Be", "Te", "Te", "Te", "Te", "Te", "Te", "Be", "Be", "Be", "Be", "Be", "Be", "Te", "Te", "Te", "Te", "Te", "Te", "Be", "Be", "Be", "Be", "Be", "Be", "Te", "Te", "Te", "Te", "Te", "Te", "Be", "Be", "Be", "Be", "Be", "Te", "Te", "Te", "Te", "Te", "Te", "Be", "Ti", "Ti", "Ti", "Ti", "Ti", "Ti", "Ti", "Ti", "Ni", "Ni", "Ni", "Ni", "Ni", "Ni", "Ni", "Ni", "Ni", "Ni", "Ni", "Ni", "Ni", "Ni", "Ni", "Ni", "Ti", "Ti", "Ti", "Ti", "Ti", "Ti", "Ti", "Ti", "Ti", "Ti", "Ti", "Ti", "Ti", "Ti", "Ti", "Ti", "Ni", "Ni", "Ni", "Ni", "Ni", "Ni", "Ni", "Ni", "Ni", "Ni", "Ni", "Ni", "Ni", "Ni", "Ni", "Ni", "Ti", "Ti", "Ti", "Ti", "Ti", "Ti", "Ti", "Ti"], "cartesian_positions_angstrom": [[7.804, 5.378, -15.88], [3.785, 2.37, -15.844], [7.764, 11.343, -15.77], [7.712, 2.348, -15.792], [3.654, 5.358, -15.79], [3.782, 8.35, -15.766], [7.632, 8.367, -15.723], [3.668, 11.347, -15.684], [1.712, 3.766, -15.351], [1.711, 7.101, -15.366], [5.706, 0.812, -15.231], [5.779, 3.992, -15.285], [1.729, 0.926, -15.207], [5.69, 6.779, -15.194], [5.688, 9.946, -15.164], [1.69, 9.799, -15.135], [1.78, 5.451, -13.931], [7.718, 0.675, -13.775], [3.719, 3.856, -13.824], [7.72, 6.801, -13.801], [3.716, 1.145, -13.746], [3.639, 6.881, -13.748], [7.798, 4.239, -13.742], [7.673, 10.016, -13.696], [3.666, 9.647, -13.689], [6.002, 2.451, -13.355], [1.516, 2.542, -13.27], [1.85, 11.416, -13.212], [5.529, 11.469, -13.224], [5.746, 8.378, -13.224], [1.559, 8.258, -13.199], [5.595, 5.38, -13.206], [3.852, 2.407, -11.569], [0.024, 5.732, -11.528], [7.833, 1.572, -11.366], [3.97, 6.43, -11.251], [4.018, 10.212, -11.24], [0.079, 9.772, -11.234], [5.867, 2.002, -9.957], [6.039, 6.017, -9.956], [6.061, 10.0, -9.786], [2.001, 5.983, -9.783], [2.039, 10.062, -9.672], [5.982, 4.007, -8.563], [1.983, 3.957, -8.569], [1.989, 0.095, -8.508], [5.944, 0.026, -8.476], [6.045, 7.977, -8.46], [1.992, 7.997, -8.432], [0.042, 4.024, -7.126], [3.931, 4.011, -7.124], [0.036, 0.025, -7.091], [3.915, 11.99, -7.062], [4.015, 7.976, -7.032], [0.01, 8.018, -6.999], [3.997, 2.009, -5.673], [4.009, 5.98, -5.657], [4.005, 9.994, -5.654], [-0.004, 2.025, -5.676], [-0.008, 5.994, -5.655], [-0.01, 10.035, -5.652], [6.004, 10.006, -4.245], [6.004, 2.001, -4.245], [6.004, 6.004, -4.245], [2.001, 10.006, -4.245], [2.001, 2.001, -4.245], [2.001, 6.004, -4.245], [6.004, 12.007, -2.83], [6.004, 4.002, -2.83], [6.004, 8.005, -2.83], [2.001, 12.007, -2.83], [2.001, 4.002, -2.83], [2.001, 8.005, -2.83], [0.0, 8.005, -1.415], [0.0, 0.0, -1.415], [0.0, 4.002, -1.415], [4.002, 8.005, -1.415], [4.002, 0.0, -1.415], [4.002, 4.002, -1.415], [0.0, 10.006, 0.0], [0.0, 2.001, 0.0], [0.0, 6.004, 0.0], [4.002, 10.006, 0.0], [4.002, 2.001, 0.0], [4.002, 6.004, 0.0], [2.001, 6.004, 1.415], [2.001, 10.006, 1.415], [2.001, 2.001, 1.415], [6.004, 6.004, 1.415], [6.004, 10.006, 1.415], [6.004, 2.001, 1.415], [2.001, 8.005, 2.83], [2.001, 12.007, 2.83], [2.001, 4.002, 2.83], [6.004, 8.005, 2.83], [6.004, 12.007, 2.83], [6.004, 4.002, 2.83], [4.002, 4.002, 4.245], [4.002, 8.005, 4.245], [4.002, 0.0, 4.245], [8.005, 4.002, 4.245], [8.005, 8.005, 4.245], [8.005, 0.0, 4.245], [4.005, 6.005, 5.665], [4.005, 10.012, 5.671], [4.004, 1.993, 5.67], [0.004, 6.002, 5.641], [0.001, 10.009, 5.657], [8.005, 1.995, 5.655], [1.987, 6.001, 7.053], [6.026, 6.001, 7.051], [1.988, 1.902, 7.08], [1.99, 10.097, 7.082], [6.02, 10.097, 7.086], [6.02, 1.902, 7.083], [1.98, 3.986, 8.457], [6.027, 3.987, 8.456], [1.976, 8.012, 8.464], [6.036, 8.01, 8.465], [2.097, 12.003, 8.575], [5.928, 12.002, 8.583], [0.014, 0.012, 9.687], [4.005, 7.913, 9.76], [4.003, 4.043, 9.772], [8.006, 3.961, 9.885], [8.009, 8.078, 9.915], [3.955, 5.969, 11.31], [7.967, 6.009, 11.334], [0.038, 2.018, 11.405], [0.041, 10.03, 11.459], [4.046, 2.273, 11.45], [4.041, 9.651, 11.439], [4.052, 11.97, 12.006], [1.942, 7.421, 13.287], [6.008, 4.432, 13.284], [2.074, 1.393, 13.36], [5.905, 10.49, 13.382], [6.046, 1.397, 13.38], [2.143, 4.426, 13.315], [6.196, 7.431, 13.331], [2.21, 10.487, 13.404], [0.074, 2.998, 13.852], [0.072, 9.08, 13.866], [0.095, 5.754, 13.835], [4.096, 6.027, 13.83], [4.078, 8.735, 13.855], [4.079, 2.935, 13.911], [0.07, 11.88, 13.945], [4.069, 0.046, 14.114], [2.077, 5.955, 15.277], [6.094, 5.902, 15.276], [6.077, 2.988, 15.346], [2.079, 8.878, 15.323], [2.076, 2.929, 15.345], [6.07, 8.948, 15.334], [6.087, 11.926, 15.468], [2.056, -0.012, 15.477], [0.064, 7.446, 15.834], [0.091, 4.416, 15.882], [4.064, 4.45, 15.884], [0.052, 1.431, 15.924], [4.093, 7.425, 15.888], [0.095, 10.443, 15.952], [4.051, 10.428, 15.972], [4.089, 1.472, 16.051], [6.081, 2.958, 17.908], [2.069, 2.956, 17.9], [6.106, 5.971, 17.833], [2.059, 5.967, 17.844], [6.067, 8.994, 17.885], [2.089, 8.997, 17.875], [6.116, 11.987, 17.971], [2.032, 11.984, 17.989], [4.068, 4.475, 18.37], [0.091, 4.462, 18.389], [4.09, 7.462, 18.366], [0.067, 7.521, 18.35], [4.066, 10.539, 18.455], [0.08, 10.451, 18.46], [4.087, 1.466, 18.5], [0.058, 1.52, 18.474], [6.067, 1.458, 20.085], [2.077, 1.548, 20.027], [6.091, 4.549, 19.932], [2.073, 4.455, 19.986], [6.085, 7.436, 19.951], [2.078, 7.537, 19.908], [6.088, 10.532, 20.005], [2.06, 10.432, 20.042], [4.123, 3.056, 20.507], [0.027, 3.042, 20.517], [4.049, 6.007, 20.431], [0.125, 6.043, 20.431], [4.124, 9.02, 20.441], [0.027, 9.0, 20.5], [4.035, 12.013, 20.585], [0.093, 12.052, 20.527]]}}, {"contact_face": "(001)", "contact_strains_percent": [6.8, -2.6], "area_angstrom2": 48.1, "formula": "Be24Ni24Te27Ti24", "electron_barrier_eV": 1.21, "hole_barrier_eV": 1.2, "interface_energy_J_per_m2": 0.7, "k_mesh": [6, 4, 1], "largest_force_eV_per_angstrom": 0.109, "relaxation_settled": true, "thickest_mixed_layer_angstrom": 0.0, "contact_atoms": 48, "contact_atoms_over_3.6_angstrom_from_the_semiconductors": 36, "structure_from_the_learned_potential": {"lattice_angstrom": [[4.002, 4.002, 0.0], [-8.005, 4.002, 0.0], [-3.521, -0.503, 38.641]], "species": ["Ti", "Ti", "Ti", "Ti", "Ni", "Ni", "Ni", "Ni", "Ni", "Ni", "Ni", "Ni", "Ti", "Ti", "Ti", "Ti", "Te", "Te", "Te", "Be", "Be", "Be", "Te", "Te", "Te", "Be", "Be", "Be", "Te", "Te", "Te", "Be", "Be", "Be", "Te", "Te", "Te", "Be", "Be", "Be", "Te", "Te", "Te", "Be", "Be", "Be", "Te", "Te", "Te", "Be", "Be", "Be", "Te", "Te", "Te", "Be", "Be", "Be", "Te", "Te", "Te", "Be", "Be", "Be", "Te", "Te", "Te", "Ti", "Ti", "Ti", "Ti", "Ni", "Ni", "Ni", "Ni", "Ni", "Ni", "Ni", "Ni", "Ti", "Ti", "Ti", "Ti", "Ti", "Ti", "Ti", "Ti", "Ni", "Ni", "Ni", "Ni", "Ni", "Ni", "Ni", "Ni", "Ti", "Ti", "Ti", "Ti"], "cartesian_positions_angstrom": [[-0.499, 0.523, -16.067], [-1.476, 5.512, -16.069], [1.504, 2.508, -16.065], [-3.483, 3.5, -16.063], [-3.983, 6.02, -15.513], [-5.998, 4.007, -15.494], [-0.962, 2.977, -15.471], [0.985, 5.047, -15.469], [2.494, 3.506, -14.089], [-2.465, 4.519, -14.09], [0.536, 1.476, -13.969], [-4.52, 2.54, -13.966], [-4.935, 4.994, -13.527], [-3.041, 7.033, -13.51], [-1.994, 2.012, -13.456], [0.015, 4.006, -13.442], [0.092, 1.994, -11.439], [-0.09, 6.013, -11.44], [-4.001, 6.004, -11.123], [-2.002, 2.0, -10.045], [-1.986, 5.984, -9.818], [1.987, 2.022, -9.818], [1.973, 4.056, -8.521], [-1.966, 3.946, -8.525], [-6.0, 4.003, -8.463], [-3.979, 3.996, -7.072], [3.985, 4.009, -7.069], [0.001, 4.005, -7.065], [-4.002, 6.0, -5.677], [0.005, 2.003, -5.668], [-0.002, 6.002, -5.666], [-2.001, 2.001, -4.245], [-2.001, 6.004, -4.245], [2.001, 2.001, -4.245], [-2.001, 4.002, -2.83], [-6.004, 4.002, -2.83], [2.001, 4.002, -2.83], [0.0, 0.0, -1.415], [0.0, 4.002, -1.415], [-4.002, 4.002, -1.415], [0.0, 2.001, 0.0], [0.0, 6.004, 0.0], [-4.002, 6.004, 0.0], [-2.001, 6.004, 1.415], [2.001, 2.001, 1.415], [-2.001, 2.001, 1.415], [-6.004, 4.002, 2.83], [2.001, 4.002, 2.83], [-2.001, 4.002, 2.83], [0.0, 4.002, 4.245], [-4.002, 4.002, 4.245], [0.0, 0.0, 4.245], [-0.001, 6.005, 5.665], [-4.005, 6.002, 5.674], [-0.002, 1.997, 5.665], [-2.003, 2.001, 7.064], [1.993, 2.021, 7.071], [-1.999, 5.982, 7.071], [-6.006, 4.0, 8.46], [1.942, 4.032, 8.52], [-1.95, 3.968, 8.521], [-0.025, 0.012, 9.813], [-3.988, 3.986, 9.816], [-0.005, 4.002, 10.047], [-3.999, 6.002, 11.118], [-4.013, 2.09, 11.438], [0.012, 1.904, 11.439], [-2.004, 1.993, 13.438], [-0.006, 3.998, 13.454], [-5.029, 5.05, 13.51], [-2.988, 6.943, 13.518], [-4.539, 2.526, 13.96], [0.527, 1.469, 13.961], [-2.517, 4.474, 14.08], [2.501, 3.519, 14.082], [-0.973, 2.969, 15.463], [0.958, 5.027, 15.463], [-6.008, 4.0, 15.487], [-4.013, 5.995, 15.503], [-1.498, 5.489, 16.059], [1.48, 2.507, 16.06], [-3.512, 3.487, 16.063], [-0.507, 0.506, 16.062], [-1.005, 3.003, 17.989], [-4.006, 6.005, 17.999], [0.995, 5.007, 17.989], [-6.008, 4.005, 17.991], [-1.505, 5.508, 18.56], [-0.507, 0.503, 18.56], [-3.505, 3.507, 18.563], [1.497, 2.51, 18.559], [-2.006, 2.006, 20.074], [-5.011, 5.004, 20.073], [-0.008, 4.006, 20.073], [-3.006, 7.009, 20.077], [-2.51, 4.507, 20.646], [2.493, 3.505, 20.643], [-4.508, 2.504, 20.645], [0.492, 1.505, 20.635]]}, "structure_relaxed_in_r2scan": {"lattice_angstrom": [[4.002, 4.002, 0.0], [-8.005, 4.002, 0.0], [-3.515, -0.506, 38.603]], "species": ["Ti", "Ti", "Ti", "Ti", "Ni", "Ni", "Ni", "Ni", "Ni", "Ni", "Ni", "Ni", "Ti", "Ti", "Ti", "Ti", "Te", "Te", "Te", "Be", "Be", "Be", "Te", "Te", "Te", "Be", "Be", "Be", "Te", "Te", "Te", "Be", "Be", "Be", "Te", "Te", "Te", "Be", "Be", "Be", "Te", "Te", "Te", "Be", "Be", "Be", "Te", "Te", "Te", "Be", "Be", "Be", "Te", "Te", "Te", "Be", "Be", "Be", "Te", "Te", "Te", "Be", "Be", "Be", "Te", "Te", "Te", "Ti", "Ti", "Ti", "Ti", "Ni", "Ni", "Ni", "Ni", "Ni", "Ni", "Ni", "Ni", "Ti", "Ti", "Ti", "Ti", "Ti", "Ti", "Ti", "Ti", "Ni", "Ni", "Ni", "Ni", "Ni", "Ni", "Ni", "Ni", "Ti", "Ti", "Ti", "Ti"], "cartesian_positions_angstrom": [[-0.493, 0.513, -16.054], [-1.485, 5.519, -16.046], [1.508, 2.5, -16.048], [-3.484, 3.502, -16.051], [-3.993, 6.007, -15.537], [-5.989, 4.012, -15.487], [-0.95, 2.97, -15.486], [0.974, 5.048, -15.485], [2.478, 3.507, -14.076], [-2.455, 4.511, -14.075], [0.568, 1.463, -13.949], [-4.546, 2.553, -13.947], [-4.891, 4.98, -13.493], [-3.094, 7.038, -13.497], [-1.99, 2.01, -13.477], [0.013, 4.008, -13.449], [0.107, 1.986, -11.447], [-0.091, 6.023, -11.446], [-3.994, 6.008, -11.077], [-1.994, 2.004, -10.064], [-1.975, 5.975, -9.822], [1.989, 2.032, -9.823], [1.97, 4.061, -8.512], [-1.963, 3.947, -8.51], [-6.0, 4.003, -8.456], [-3.983, 3.998, -7.079], [3.988, 4.01, -7.081], [0.004, 4.003, -7.069], [-4.001, 6.006, -5.667], [0.005, 2.002, -5.655], [-0.004, 6.004, -5.656], [-2.001, 2.001, -4.245], [-2.001, 6.004, -4.245], [2.001, 2.001, -4.245], [-2.001, 4.002, -2.83], [-6.004, 4.002, -2.83], [2.001, 4.002, -2.83], [0.0, 0.0, -1.415], [0.0, 4.002, -1.415], [-4.002, 4.002, -1.415], [0.0, 2.001, 0.0], [0.0, 6.004, 0.0], [-4.002, 6.004, 0.0], [-2.001, 6.004, 1.415], [2.001, 2.001, 1.415], [-2.001, 2.001, 1.415], [-6.004, 4.002, 2.83], [2.001, 4.002, 2.83], [-2.001, 4.002, 2.83], [0.0, 4.002, 4.245], [-4.002, 4.002, 4.245], [0.0, 0.0, 4.245], [-0.001, 6.008, 5.656], [-4.003, 6.003, 5.667], [-0.0, 1.996, 5.656], [-2.002, 1.999, 7.069], [1.994, 2.016, 7.081], [-1.997, 5.984, 7.081], [-6.006, 4.0, 8.457], [1.943, 4.035, 8.512], [-1.946, 3.965, 8.512], [-0.033, 0.014, 9.825], [-3.975, 3.979, 9.824], [-0.002, 3.999, 10.067], [-4.004, 5.998, 11.08], [-4.021, 2.096, 11.448], [0.012, 1.898, 11.449], [-2.007, 1.996, 13.454], [-0.008, 3.999, 13.477], [-5.036, 5.1, 13.498], [-2.981, 6.9, 13.498], [-4.552, 2.555, 13.95], [0.536, 1.44, 13.951], [-2.512, 4.463, 14.08], [2.498, 3.535, 14.08], [-0.966, 2.962, 15.489], [0.952, 5.036, 15.49], [-6.011, 3.998, 15.49], [-4.009, 6.001, 15.543], [-1.502, 5.495, 16.053], [1.487, 2.504, 16.051], [-3.519, 3.494, 16.055], [-0.498, 0.502, 16.054], [-1.006, 3.002, 17.992], [-4.005, 6.003, 18.024], [0.998, 5.003, 17.997], [-6.006, 4.002, 17.98], [-1.504, 5.502, 18.529], [-0.508, 0.496, 18.531], [-3.504, 3.504, 18.535], [1.502, 2.509, 18.526], [-2.002, 2.003, 20.077], [-5.013, 5.0, 20.081], [-0.006, 4.003, 20.076], [-2.997, 7.008, 20.08], [-2.504, 4.502, 20.616], [2.498, 3.504, 20.628], [-4.506, 2.503, 20.612], [0.497, 1.503, 20.586]]}}], "notes_on_the_results": {"notes": ["in cells 1 and 2 the two interfaces together are rich in the semiconductor's anions, as the search could choose among a face's endings and add atoms; a real contact with fewer to draw on could have another barrier", "the search could add or remove atoms at the chemical potentials given, as if from a reservoir, and the interface energy includes what that gained; had the two crystals been their only source, with pure elements left over, the same cells would give 0.86 J/m², or less if those elements reacted in turn"]}, "run_times": ["structure search with the learned potential PET-MAD, 7 runs (99 to 197 atoms): 579 to 1,476 s each on 16 vCPUs (AMD EPYC).", "r²SCAN relaxation in our DFT code, 2 runs (99 to 197 atoms): 188 to 569 s each on 16 vCPUs (Intel Xeon).", "r²SCAN single point in our DFT code (197 atoms): 503 s on 60 vCPUs (AMD EPYC).", "r²SCAN single point in our DFT code (99 atoms): 124 s on 16 vCPUs (AMD EPYC)."]}